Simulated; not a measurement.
{"formula": "Ta3SBr7", "space_group": "Cm", "property": "point defect", "of": {"defect": "Te on Br's site", "site": ["Br", "2a", 0.4367, 0, 0.2709]}, "method": {"name": "HSE06 supercell at one k-point, with the atoms held where r²SCAN+rVV10 left them after a search in PBEsol, and corrected for its size", "program": "VASP 6.6.1, with our DFT code for the band gap and the permittivities, and pydefect 0.10.1 for the correction"}, "notes": ["Charges from +1 to −1 were calculated, in a supercell of 55 atoms whose images lie 11.3 Å apart. There, at one mean-value k-point, away from Γ, VASP relaxed ten defect structures with PBEsol, and then, with r²SCAN+rVV10, the best at each charge that the defect held. A relaxation stops, often at its first step in the second functional, once it is predicted to gain under 4 meV more in the first or 8 meV in the second, and that gain is counted. One that runs out of steps may have up to 50 meV left. The size correction (after Kumagai and Oba) uses a static permittivity of 4.7 to 8.7 by axis. Of three sites it is on the one that is lowest at a charge of −1, by 0.02 and 0.29 eV in PBEsol. Its other charges were started only there, and on another site its levels may differ. Of the five sites that Br has, only three were calculated.", "VASP then ran HSE06 on three of the defect's structures and on the perfect cell, with the atoms held. Those are the states that were stable in r²SCAN or might become so, and the hybrid hasn't tested any other charge. The valence-band top is the perfect cell's highest level, moved by r²SCAN's step from its k-point to the true top, and the gap of 1.6 eV is HSE06's by our DFT code. These values leave out spin–orbit coupling, which hardly changes the ground state's gap.", "Only the nearest neighbours are listed, so longer bonds may be left out."], "caution": "The crystal's structure or ground state is in some doubt; see the notes after the results.", "values": {"host_band_gap_eV": 1.58, "stable_charges": [0, -1], "transition_levels": [{"charges": "0/-1", "above_valence_band_eV": 0.96, "below_conduction_band_eV": 0.63}]}, "structure": {"cell": {"a": 12.271, "b": 7.081, "c": 8.775, "beta": 133.88}, "sites": [["Ta", "2a", 0, 0, 0], ["Ta", "4b", 0.2015, 0.2007, 0.0014], ["S", "2a", -0.0016, 0, 0.7253], ["Br", "2a", 0.4367, 0, 0.2709], ["Br", "2a", 0.5209, 0, 0.7766], ["Br", "2a", 0.91, 0, 0.2203], ["Br", "4b", 0.1819, 0.2534, 0.2686], ["Br", "4b", 0.2736, 0.2463, 0.7758]], "relaxed_in": "r²SCAN+rVV10", "starting_structure": "a calculated one from the Materials Project"}, "ground_state": {"method": "r²SCAN+rVV10", "program": "our DFT code", "energy_above_hull_meV_per_atom": 0, "magnetic_order": "none"}, "notes_on_the_results": {"notes": ["As the Fermi level rises through the gap, the defect's charge goes from 0 to −1. (0/−1) lies 0.96 eV above the valence-band top and 0.63 eV below the conduction-band bottom. No positive state was found to be stable in the gap (though the crossing (+1/0) lies only 0.14 eV inside the valence band).", "Counting from the valence-band top, the study from r²SCAN+rVV10's energies, in the same gap, has (+1/0) at 0.04 eV; (0/−1) at 0.93 eV.", "At a charge of −1, it has 2 Ta at 2.63 Å, where Br had 2 Ta at 2.55 Å. At a charge of 0, with one unpaired electron and 80% of the atoms' spin on two Ta, it has 2 Ta at 2.64 Å, where Br had 2 Ta at 2.55 Å.", "The remaining notes are on the crystal's structure and ground state.", "At its size, the gap in r²SCAN+rVV10 is typically 20 to 40% too narrow, by our tests, and can be under half the real one."], "on_the_method": {"known_error": "Only two deep acceptors' levels were checked, which were 0.06 and 0.13 eV deeper than measured."}}, "run_times": {"this_property": ["Our DFT code, r²SCAN single point, 2 runs (11 atoms): 7 s (32 k-points) and 19 s (162 k-points) on 4 vCPUs (AMD EPYC).", "Our DFT code, r²SCAN single point with band energies (11 atoms, 32 k-points, bands at 77 k-points): 11 s on 16 vCPUs (AMD EPYC).", "Our DFT code, r²SCAN single point with band energies, 2 runs (11 atoms, 32 k-points): 10 s (bands at 15 k-points) and 14 s (bands at 31 k-points) on 4 vCPUs (AMD EPYC).", "Our DFT code, HSE06 single point with band energies (11 atoms, 4×4×4 k-mesh, bands at 3 k-points): 2.9 min on 16 vCPUs (Intel Xeon).", "Our DFT code, r²SCAN single point with band energies (11 atoms, 4×4×4 k-mesh, bands at 4 k-points): 16 s on 4 vCPUs (Intel Xeon).", "Our DFT code, r²SCAN DFPT Γ-point phonons, permittivity and Born charges with their ground state (11 atoms, 100 k-points, further k-points of its own for the field's response): 1.9 min on 16 vCPUs (Intel Xeon).", "pydefect, finite-size charge corrections, 12 runs: 2 to 4 s each on 4 vCPUs (AMD EPYC), summing to 35 s.", "Its runs, timed or not, include those on the perfect crystal, and the semilocal search for the defect's structures."]}}